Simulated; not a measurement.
{"formula": "V2Rh5Pt5", "space_group": "C2/m", "property": "optical response and colour of a metal", "method": {"name": "r²SCAN", "program": "dft", "known_error": "In our tests on 21 metals, its reflectance near 633 nm missed the measured one by 4 percentage points in the median, but by 19 to 28 in copper, TiN and AuAl₂, and in an earlier test by 38 in VN."}, "notes": ["The spectrum is that of independent particles, without local fields or spin–orbit coupling. The free electrons' damping isn't calculated, but taken as 0.1 eV. The transitions between bands are smeared by 0.1 eV, and their lifetimes, which would smooth peaks and dips, are left out.", "A reflectance is a flat surface's at normal incidence, and the colour is that of its mirror reflection in daylight. They and ε are means over polarisations. The film is free-standing and has that mean ε, and the sunlight is AM1.5G. The sphere is far smaller than the wavelength, and a value for a range is a mean over photon energy.", "The lowest plasmon is taken as the first energy at which ε₁ rises through zero with an ε₂ under 2, or under 5 if that zero is sharp."], "values": {"unscreened_plasma_energy_of_free_electrons_eV": 3.66, "least_unscreened_plasma_energy_over_polarisations_eV": 3.12, "polarisation_of_plasmon_and_onset": "in the direction in which the crystal conducts best", "lowest_plasmon_eV": null, "interband_onset_eV": null, "reflectance_percent": {"450 nm": 75, "550 nm": 75, "633 nm": 75, "650 nm": 75}, "permittivity_at_633_nm": {"ε1": -24, "ε2": 45}, "interband_ε2": {"0.5 eV": 158, "0.75 eV": 108, "1 eV": 98, "1.25 eV": 83, "1.5 eV": 71, "2 eV": 43, "3 eV": 18, "5 eV": 5.0}, "plasmonic_quality_−ε1/ε2_at_633_nm": 0.53, "colour_CIELAB": {"L*": 89, "a*": 0, "b*": 0, "C*": 0}, "sunlight_absorbed_by_an_opaque_piece_percent": 24, "daylight_through_a_10_nm_film_percent": 8, "width_of_hyperbolic_range_eV": 0.0, "absorption_of_a_small_sphere_in_water_um2_per_um3": {"400 to 700 nm": 6.8, "700 to 1350 nm": 1.8}, "mean_interband_ε2_from_800_to_2500_nm": 99}, "structure": {"cell": {"a": 11.484, "b": 3.818, "c": 8.62, "beta": 115.89}, "sites": [["V", "4i", 0.0885, 0, 0.7508], ["Rh", "2a", 0, 0, 0], ["Rh", "4i", 0.1653, 0, 0.501], ["Rh", "4i", 0.2606, 0, 0.2555], ["Pt", "2d", 0, 0.5, 0.5], ["Pt", "4i", 0.3334, 0, 0.9986], ["Pt", "4i", 0.4211, 0, 0.7483]], "relaxed_in": "r²SCAN", "starting_structure": "a calculated one from the Alexandria database"}, "ground_state": {"method": "r²SCAN", "program": "dft", "energy_above_hull_meV_per_atom": 10, "magnetic_order": "none"}, "notes_on_the_results": {"notes": ["The free electrons' plasma energy is 3.66 eV (4.0 along b, 3.8 along c and 3.1 perpendicular to the bc plane). The plasmon is given for light polarised in the direction in which the crystal conducts best. That polarisation's ε₁ first rises through zero at 0.73 eV, but with an ε₂ of 94 that is too damped to count as a plasmon. That polarisation has no plasmon up to 24 eV.", "For light polarised in the direction in which the crystal conducts best, the ε₂ of the transitions between bands is already over 1 at 0.3 eV, the lowest energy that is looked at, so no onset is given.", "The absorption of a small sphere of it in water has no strong, clear peak between 0.5 and 5 eV, but rises to 86 μm² per μm³ by 5 eV. The sphere's plasmon needs ε₁ near −3.5 and a small ε₂.", "From 0.49 eV to 1.19 eV, ε₁ is negative for one polarisation and positive for another. But to count as hyperbolic it has to be larger in size than ε₂ in both, and no such range is 0.05 eV wide. Within that stretch it comes nearest at 0.84 eV, where ε is −36 + 121i perpendicular to the ab plane and 20 + 105i along a."]}, "run_times": {"this_property": ["r²SCAN single point with independent-particle optics (12 atoms, 400 k-points, 215 bands, k·p interpolation between the k-points): 1.9 min on 16 vCPUs (AMD EPYC)."]}}